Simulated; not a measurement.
{"formula": "Li4FeSiO6", "space_group": "C2", "property": "relaxed structure and formation energy", "method": {"name": "r²SCAN+U (U = 2.5 eV on Fe)", "program": "dft", "known_error": "On oxides and halides with a U in our tests, it missed measured formation enthalpies by 0.03 eV per atom and volumes by 1% on average. Its competing phases and elements may have used any of our builds. Put on one zero, their energies agreed within 0.13 meV per atom in nine of ten, but about one magnetic run in fifty ended in another state."}, "notes": ["A learned potential took the relaxation's first steps, and DFT finished it. No distortion of lower symmetry was looked for, except any that an order of spins or orbitals brings, so the crystal may be unstable against one.", "The hull is built from a list of measured and predicted phases of these elements, in the same method. Most of those were relaxed by a learned potential and then loosely by DFT, which in a few left the potential's cell as it was.", "The energies of the metals with a U, and of O₂, F₂ and Cl₂, each have a shift that is fitted to measured formation enthalpies.", "A label such as Li1 counts that element's sites, in the structure's order.", "The formation energy is relative to bcc Li, Fe's fitted energy, diamond Si and O₂'s fitted energy.", "Our list of phases has no other structure of this formula, so none was compared.", "Its gap is called direct or indirect in the zone of the magnetic cell, which is twice as large as the crystal's primitive cell and folds its bands.", "In our tests on oxides, the gap in r²SCAN with a U missed measured ones by 0.5 eV on average, and was about as often too wide as too narrow.", "r²SCAN+U can choose the wrong magnetic order, or give one to a crystal that really has none."], "caution": "Some of these results are doubtful; see the notes after them.", "structure": {"cell": {"a": 4.825, "b": 8.33, "c": 4.953, "beta": 109.49}, "sites": [["Li", "2a", 0, 0, 0], ["Li", "2a", 0, 0.3221, 0], ["Li", "2a", 0, 0.6681, 0], ["Li", "2b", 0, 0.1627, 0.5], ["Fe", "2b", 0, 0.8297, 0.5], ["Si", "2b", 0, 0.4942, 0.5], ["O", "4c", 0.2092, 0.6543, 0.7189], ["O", "4c", 0.2345, 0.4834, 0.2856], ["O", "4c", 0.2439, 0.348, 0.719]], "relaxed_in": "r²SCAN+U (U = 2.5 eV on Fe)", "before_relaxation": {"source": "a calculated one from the Open Quantum Materials Database", "space_group": "C2", "cell": {"a": 4.826, "b": 8.528, "c": 4.941, "beta": 108.51}, "sites": [["Li", "2a", 0, 0, 0], ["Li", "2a", 0, 0.3149, 0], ["Li", "2a", 0, 0.6539, 0], ["Li", "2b", 0, 0.1573, 0.5], ["Fe", "2b", 0, 0.8269, 0.5], ["Si", "2b", 0, 0.4962, 0.5], ["O", "4c", 0.218, 0.6463, 0.7246], ["O", "4c", 0.2238, 0.4823, 0.2766], ["O", "4c", 0.2462, 0.3435, 0.7164]]}}, "values": {"formation_energy_eV_per_atom": -2.292, "energy_above_hull_meV_per_atom": 42, "band_gap_eV": 2.13, "gap_is_direct": false, "least_direct_gap_eV": 2.18, "density_g_per_cm3": 3.68, "volume_Å3_per_atom": 7.82, "magnetic_order": "antiferromagnetic", "kind_of_order_is_decided_in_this_method": false, "net_moment_μB_per_formula_unit": 0.0, "dimensions_of_bonding": 3, "is_polar": true, "nearest_neighbours_Å": {"Si–O": 1.79, "Fe–O": 1.87, "Li–O": 1.98}, "neighbours": {"Li1, Li2 and Li3": "6 O at 1.98 to 2.21 Å [LiO₆ octahedron, uneven bonds, angles 77 to 103°]", "Li4": "6 O (4 at 2.02 and 2 at 2.04 Å) [LiO₆ octahedron, angles 80 to 97°]", "Fe": "6 O (2 at 1.87 and 4 at 1.90 Å) [FeO₆ octahedron, angles 79 to 94°]", "Si": "6 O (4 at 1.79 and 2 at 1.80 Å) [SiO₆ octahedron, angles 84 to 94°]", "O1, O2 and O3": "1 Si at 1.79 to 1.80 Å, 1 Fe at 1.87 to 1.90 Å and 4 Li at 1.98 to 2.21 Å"}, "shortest_distances_of_other_pairs_Å": {"Li–Li": 2.68, "Li–Si": 2.76, "Li–Fe": 2.77, "Fe–Si": 2.77}, "lowest_mixture_of_other_formulas": [{"formula": "Li2FeO3", "space_group": "P-1", "share_of_atoms": 0.5, "formation_energy_eV_per_atom": -1.86, "structure_is_from": "the Materials Project"}, {"formula": "Li2SiO3", "space_group": "Cmc2_1", "share_of_atoms": 0.5, "formation_energy_eV_per_atom": -2.808, "structure_is_from": "the Materials Project"}], "energy_above_that_mixture_meV_per_atom": 42}, "notes_on_the_results": {"notes": ["Through their 6 O, Li1 to Li3 each share edges with 8 Li, 2 Fe and 2 Si, and corners with 2 Li (Li–O–Li 167 to 169°), 2 Fe and 2 Si. Through its 6 O, Li4 shares edges with 6 Li, 3 Fe and 3 Si, and corners with 6 Li (Li–O–Li 167 to 169°). Through its 6 O, Fe shares edges with 9 Li and 3 Si, and corners with 6 Li. Through its 6 O, Si shares edges with 9 Li and 3 Fe, and corners with 6 Li.", "The magnetic order is undecided, since the lowest states are too close to rank with confidence.", "The gap depends on the order: in r²SCAN+U and on the same k-points, another state, with a net moment of 2.0 μB per formula unit, has a gap that is 0.18 eV narrower.", "Occupations of the d shells' natural orbitals, out of 1 for each spin, with U = 2.5 eV on Fe: Fe, majority 1.00 × 3, 0.53, 0.52 and minority 1.00, 0.39, 0.36, 0.14, 0.13.", "The electrons with a U may settle in several states, and this is the lowest that a search found in this cell."]}, "run_times": {"relaxation_and_ground_state": ["The learned potential PET-OMat, first guess at the structure, which DFT may not use (12 atoms): 8 s on 4 vCPUs (Intel Xeon).", "r²SCAN+U single point, 23 runs: from 10 s (12 atoms, 96 k-points, light settings) to 44 s (12 atoms, 100 k-points, spin-polarised) on 4 vCPUs (Intel Xeon), summing to 9.2 min.", "r²SCAN+U single point, 15 runs (spin-polarised): from 13 s (24 atoms, 48 k-points, light settings) to 66 s (24 atoms, 144 k-points, light settings) on 16 vCPUs (Intel Xeon), summing to 6.7 min.", "r²SCAN+U search for the lowest filling of the orbitals, 4 runs (spin-polarised, light settings): from 16 s to 69 s (both of those: 12 atoms, 3×3×3 k-mesh) on 4 vCPUs (Intel Xeon), summing to 2.0 min.", "r²SCAN+U relaxation, 3 runs (12 atoms, spin-polarised): from 41 s (96 k-points, 14 steps) to 1.8 min (360 k-points, 11 steps) on 16 vCPUs (Intel Xeon), summing to 3.4 min.", "r²SCAN+U single point with band energies, 3 runs (24 atoms, 256 k-points, spin-polarised): from 31 s (bands at 36 k-points) to 38 s (bands at 121 k-points) on 16 vCPUs (Intel Xeon), summing to 1.7 min.", "Together these used 3.9 vCPU-hours."]}}